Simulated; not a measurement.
{"formula": "V2Fe2Co2GeSi", "space_group": "P-4m2", "property": "optical response and colour of a metal", "method": {"name": "r²SCAN", "program": "dft", "known_error": "In our tests on 21 metals, its reflectance near 633 nm missed the measured one by 4 percentage points in the median, but by 19 to 28 in copper, TiN and AuAl₂, and in an earlier test by 38 in VN."}, "notes": ["The spectrum is that of independent particles, without local fields or spin–orbit coupling. The free electrons' damping isn't calculated, but taken as 0.1 eV. The transitions between bands are smeared by 0.1 eV, and their lifetimes, which would smooth peaks and dips, are left out.", "A reflectance is a flat surface's at normal incidence, and the colour is that of its mirror reflection in daylight. They and ε are means over polarisations. The film is free-standing and has that mean ε, and the sunlight is AM1.5G. The sphere is far smaller than the wavelength, and a value for a range is a mean over photon energy.", "These are the figures of the magnetic order that is given, and can change much with that order. The plasma energy and colour can be far off if the moments are false.", "The lowest plasmon is taken as the first energy at which ε₁ rises through zero with an ε₂ under 2, or under 5 if that zero is sharp. The strongest peak of energy loss can lie far higher. Over 8 eV ε₁ often grazes zero, so the plasmon can be many eV wide, and another zero could have counted. Its energy hasn't been tested against measurement.", "The remaining notes are on the crystal's structure and ground state.", "r²SCAN puts the magnetic metals Cr, Fe and Co too low in energy beside many of their compounds, so one that has been made can seem unstable, most of all where that element is among its competing phases.", "r²SCAN can give a metal moments that are too large, or that the real one lacks, and can choose the wrong order."], "values": {"unscreened_plasma_energy_of_free_electrons_eV": 1.76, "polarisation_of_plasmon_and_onset": "none, as they are those of the mean ε", "lowest_plasmon_eV": 21.47, "interband_onset_eV": null, "reflectance_percent": {"450 nm": 63, "550 nm": 63, "633 nm": 62, "650 nm": 61}, "permittivity_at_633_nm": {"ε1": 35, "ε2": 43}, "interband_ε2": {"0.5 eV": 2.7, "0.75 eV": 35, "1 eV": 21, "1.25 eV": 15, "1.5 eV": 16, "2 eV": 45, "3 eV": 24, "5 eV": 9.1}, "colour_CIELAB": {"L*": 84, "a*": -2, "b*": 0, "C*": 2}, "sunlight_absorbed_by_an_opaque_piece_percent": 43, "daylight_through_a_10_nm_film_percent": 8, "width_of_hyperbolic_range_eV": 0.0, "absorption_of_a_small_sphere_in_water_um2_per_um3": {"400 to 700 nm": 6.8, "700 to 1350 nm": 1.9}, "mean_interband_ε2_from_800_to_2500_nm": 19}, "structure": {"cell": {"a": 4.001, "c": 5.678}, "sites": [["V", "1a", 0, 0, 0], ["V", "1c", 0.5, 0.5, 0.5], ["Fe", "2g", 0, 0.5, 0.2547], ["Co", "2g", 0, 0.5, 0.7438], ["Ge", "1b", 0.5, 0.5, 0], ["Si", "1d", 0, 0, 0.5]], "relaxed_in": "r²SCAN", "starting_structure": "a calculated one from the Open Quantum Materials Database"}, "ground_state": {"method": "r²SCAN", "program": "dft", "energy_above_hull_meV_per_atom": 88, "magnetic_order": "ferromagnetic"}, "notes_on_the_results": {"notes": ["The mean ε₁ first rises through zero at 0.27 eV, but with an ε₂ of 16 that is too damped to count as a plasmon. The lowest zero that is sharp, or has little loss, is the plasmon at 21.47 eV.", "Up to 8 eV, the mean ε₂ of the transitions between bands has local peaks of 33 at 0.8 eV and 47 at 2.2 eV. It is already over 1 at 0.3 eV, the lowest energy that is looked at, so no onset is given. A clear window, in which it stays under 1 just above the plasmon, is looked for only where the plasmon lies under 5 eV.", "The absorption of a small sphere of it in water has no strong, clear peak between 0.5 and 5 eV, but rises to 56 μm² per μm³ by 5 eV. The sphere's plasmon needs ε₁ near −3.5 and a small ε₂.", "From 7.63 eV to 7.72 eV, ε₁ is negative for one polarisation and positive for another. But to count as hyperbolic it has to be larger in size than ε₂ in both, and no such range is 0.05 eV wide. Within that stretch it comes nearest at 7.68 eV, where ε is −0.20 + 7.0i across c and 0.07 + 6.9i along c."]}, "run_times": {"this_property": ["r²SCAN single point with independent-particle optics (8 atoms, 864 k-points, 121 bands, k·p interpolation between the k-points, spin-polarised): 2.6 min on 4 vCPUs (AMD EPYC)."]}}